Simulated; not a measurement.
{"formula": "Cu3VTe3S", "space_group": "R3m", "property": "lattice thermal conductivity", "of": {"temperature_K": 300}, "method": {"name": "the phonons' Boltzmann equation with three-phonon, four-phonon and isotope scattering, and wave-like tunnelling between branches, on forces from r²SCAN", "program": "The DFT code, phono3py 4.13 and FourPhonon 1.3, with our own scripts for the force constants", "known_error": "In our test of r²SCAN near 300 K on 44 crystals that are bonded in three dimensions, it lay typically 13% above single crystals' measured values and 50% above polycrystals', and one in ten was off by a factor of 2."}, "notes": ["Te and S are ordered here on sites with like surroundings, over which a real sample may mix them at random. The conductivity is the ordered model's. Scattering by disorder is left out, so the disordered alloy's may be several times lower, above all where it mixes unlike masses.", "The conductivity is a mean over directions, for the perfect lattice as it is at 0 K, whether or not that survives to this temperature.", "The force constants were fitted to the forces in 170 randomly displaced supercells, with Born charges found by perturbation theory with r²SCAN.", "The strongest bonds set the cubic forces' share, which says little of a loosely held atom.", "The carriers' medians are weighted by the heat that each mode carries, and that of the free path needn't be the product of the other two. These medians follow whichever modes still carry the heat, so more scattering can raise them.", "Branches are counted from the lowest at each wavevector.", "The phonons' mesh has 1,701 wavevectors, and a listed mode's share of the heat is that of all its equivalent wavevectors together. The modes nearest Γ also stand for the longer waves that the mesh misses, so their shares, and those of the lowest frequencies, depend on the mesh.", "Tunnelling between branches is in the conductivity, and is left out of the shares of the heat and of the medians.", "The grains' walls are taken to scatter every phonon.", "Wavevectors q are in the reciprocal axes of the conventional cell.", "The values leave out spin–orbit coupling.", "The remaining notes are on the crystal's structure and ground state.", "r²SCAN puts Cu's and Ag's filled d levels too high, so such a compound's gap is typically 0.6 to 1.1 eV too narrow, and can close."], "values": {"conductivity_W_per_m_K": 6.6, "conductivity_by_axis_W_per_m_K": {"a": 6.5, "b": 6.5, "c": 6.7}, "isotopically_pure_conductivity_W_per_m_K": 6.7, "conductivity_in_100_nm_grains_W_per_m_K": 3.2, "frequency_below_which_heat_is_carried_in_100_nm_grains_cm-1": {"50%": 44, "90%": 76}, "percent_of_heat_by_the_lowest_three_branches_in_100_nm_grains": 82, "lattice_thermal_diffusivity_mm2_per_s": 4.1, "isochoric_heat_capacity_MJ_per_m3_K": 1.6, "heat_carriers": {"median_free_path_nm": 110, "median_speed_km_per_s": 1.7, "median_lifetime_ps": 57, "percent_of_heat_capacity_that_carries_half_the_heat": 1.3}, "frequency_below_which_heat_is_carried_cm-1": {"50%": 37, "90%": 63}, "percent_of_heat_by_frequency_cm-1": {"0 to 20": 20, "20 to 30": 16, "30 to 40": 23, "40 to 50": 20, "50 to 60": 10, "60 to 70": 4, "70 to 80": 3, "over 80": 5}, "percent_of_heat_by_branch": {"1": 24, "2": 32, "3": 34, "4": 3, "5": 2, "6": 1, "7 to 24": 4}, "modes_that_carry_the_most_heat": [{"branch": 3, "at": "q = (1/9, 0, 0)", "equivalent_wavevectors": 6, "frequency_cm-1": 19, "speed_km_per_s": 3.5, "lifetime_ps": 140, "percent_of_heat": 3.8}, {"branch": 3, "at": "q = (0, 0, 1/7)", "equivalent_wavevectors": 2, "frequency_cm-1": 15, "speed_km_per_s": 3.2, "lifetime_ps": 420, "percent_of_heat": 2.9}, {"branch": 3, "at": "q = (0, 1/9, 1/7)", "equivalent_wavevectors": 6, "frequency_cm-1": 24, "speed_km_per_s": 3.3, "lifetime_ps": 120, "percent_of_heat": 2.3}, {"branch": 3, "at": "q = (1/9, 0, 1/7)", "equivalent_wavevectors": 6, "frequency_cm-1": 24, "speed_km_per_s": 3.3, "lifetime_ps": 100, "percent_of_heat": 2.1}, {"branch": 1, "at": "q = (1/9, 0, 0)", "equivalent_wavevectors": 6, "frequency_cm-1": 10, "speed_km_per_s": 1.9, "lifetime_ps": 240, "percent_of_heat": 2.0}, {"branch": 3, "at": "q = (1/9, 1/9, 1/7)", "equivalent_wavevectors": 12, "frequency_cm-1": 35, "speed_km_per_s": 3.1, "lifetime_ps": 68, "percent_of_heat": 2.0}, {"branch": 2, "at": "q = (1/9, 0, 0)", "equivalent_wavevectors": 6, "frequency_cm-1": 11, "speed_km_per_s": 2.0, "lifetime_ps": 210, "percent_of_heat": 1.9}, {"branch": 2, "at": "q = (1/9, 0, 1/7)", "equivalent_wavevectors": 6, "frequency_cm-1": 14, "speed_km_per_s": 1.9, "lifetime_ps": 200, "percent_of_heat": 1.3}], "heat_capacity_weighted_anharmonic_linewidth_percent_of_frequency": 1.2, "cubic_forces_at_classical_thermal_displacements_percent_of_harmonic": 19, "four_phonon_percent_of_heat_carrying_phonons_scattering": 10, "tunnelling_percent_of_conductivity": 1}, "structure": {"cell": {"a": 8.055, "c": 10.308}, "sites": [["Cu", "9b", 0.1599, 0.8401, 0], ["V", "3a", 0, 0, 0.1677], ["Te", "9b", 0.1727, 0.8273, 0.2496], ["S", "3a", 0, 0, 0.9538]], "relaxed_in": "r²SCAN", "starting_structure": "a calculated one, made by putting other elements into a structure from the Materials Project or the Crystallography Open Database and relaxing it with the learned potential PET-OMat"}, "ground_state": {"method": "r²SCAN", "program": "dft", "energy_above_hull_meV_per_atom": 3, "magnetic_order": "none"}, "notes_on_the_results": {"notes": ["The conductivity would be 13% higher without four-phonon scattering, and 1% lower in the relaxation-time approximation.", "Our own correction for the longest sound waves, which phono3py's mesh samples poorly, gives 9% of the conductivity.", "By the fitted force constants, the lowest optical mode at Γ is 65 cm⁻¹, moving the atoms mostly perpendicular to c, with 63% of its kinetic energy on Te and 37% on Cu; and the lowest mode of the waves that double the cell, at q = (1/2, 0, 1/2), is 38 cm⁻¹, with 60% of its kinetic energy on Te and 30% on Cu. Under 40 cm⁻¹ the fit can be off by tens of cm⁻¹, and can hide a weak instability. A mode can be low because its atoms are heavy, so these shares needn't show which atom is held most loosely.", "A separate calculation of its harmonic spectrum, by frozen waves, found no imaginary mode at its own wavevectors."]}, "run_times": {"this_property": ["Drawing of randomly displaced supercells: 1 s on 4 vCPUs (AMD EPYC).", "r²SCAN single point, 58 runs: from 11 s (40 atoms, 9 k-points) to 25 s (40 atoms, 16 k-points) on 16 vCPUs (AMD EPYC), summing to 14 min.", "r²SCAN single point, 116 runs: from 19 s (24 atoms, 2×2×2 k-mesh) to 59 s (40 atoms, 6 k-points) on 4 vCPUs (AMD EPYC), summing to 62 min.", "r²SCAN DFPT permittivity and Born charges with their ground state (8 atoms, 112 k-points, 250-point k-mesh for the density and further k-points of its own for the field's response): 33 s on 16 vCPUs (AMD EPYC).", "phono3py and FourPhonon, phonon Boltzmann transport with three-phonon scattering and randomly sampled four-phonon processes, after a fit of force constants to given forces (8 atoms, 1,701 three-phonon q-points): 2.8 min on 16 vCPUs (Intel Xeon).", "Together these used 8.8 vCPU-hours."]}}